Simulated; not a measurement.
{"formula": "Ba2NH", "space_group": "R-3m", "property": "point defect", "of": {"defect": "Ba vacancy"}, "method": {"name": "HSE06 supercell at one k-point, with the atoms held where r²SCAN left them after a search in PBEsol, and corrected for its size", "program": "VASP 6.6.1, with our DFT code for the band gap and the permittivities, and pydefect 0.10.1 for the correction"}, "notes": ["Charges from +4 to −2 were calculated, in a supercell of 48 atoms whose images lie 10.8 Å apart. There, at one mean-value k-point, away from Γ, VASP relaxed 37 defect structures with PBEsol, and then, with r²SCAN, the best at each charge that the defect held. A relaxation stops, often at its first step in the second functional, once it is predicted to gain under 4 meV more in the first or 8 meV in the second, and that gain is counted. One that runs out of steps may have up to 50 meV left. The size correction (after Kumagai and Oba) uses a static permittivity of 15 to 105 by axis.", "Only the nearest neighbours are listed, so longer bonds may be left out.", "The remaining notes are on the crystal's structure and ground state.", "A real form can lie above another if it is made at high pressure or temperature. DFT can also misrank two forms, as r²SCAN puts rutile above anatase, and hcp Co above bcc.", "The gap in r²SCAN is typically 20 to 30% too narrow, by our tests."], "caution": "Some of these results are doubtful; see the notes after them.", "values": {"host_band_gap_eV": 1.98, "stable_charges": [4, 0, -2], "further_charges_may_be_stable": true, "transition_levels": [{"charges": "+4/0", "above_valence_band_eV": 0.71, "below_conduction_band_eV": 1.27}, {"charges": "0/-2", "above_valence_band_eV": 1.66, "below_conduction_band_eV": 0.32}]}, "structure": {"cell": {"a": 4.008, "c": 20.714}, "sites": [["Ba", "6c", 0, 0, 0.2609], ["N", "3a", 0, 0, 0], ["H", "3b", 0, 0, 0.5]], "relaxed_in": "r²SCAN", "starting_structure": "a measured one from the Crystallography Open Database"}, "ground_state": {"method": "r²SCAN", "program": "our DFT code", "energy_above_hull_meV_per_atom": 13, "magnetic_order": "none"}, "notes_on_the_results": {"notes": ["VASP then ran HSE06 on eight of the defect's structures and on the perfect cell, with the atoms held. Those are the states that were stable in r²SCAN or might become so, and the hybrid hasn't tested any other charge. The valence-band top is the perfect cell's highest level, moved by r²SCAN's step from its k-point to the true top, and the gap of 2.0 eV is HSE06's by our DFT code.", "As the Fermi level rises through the gap, the defect's charge goes from +4 to 0, then −2. (+4/0) lies 0.71 eV above the valence-band top and 1.27 eV below the conduction-band bottom. It takes more than one electron at once (negative U), and there the charge +3 lies 0.08 eV higher, +2 lies 0.26 eV higher and +1 lies 0.38 eV higher. (0/−2) lies 1.66 eV above the valence-band top and 0.32 eV below the conduction-band bottom. It takes more than one electron at once (negative U), and there the charge −1 lies 1.03 eV higher.", "Counting from the valence-band top, the study from r²SCAN's energies, in the same gap, has (+4/0) at 0.64 eV; (0/−2) at 1.62 eV.", "At a charge of −2, its 3 nearest N (at first 2.76 Å away) move about 0.35 Å outwards, and its 3 nearest H (at first 3.03 Å away) move about 0.25 Å outwards. At a charge of 0, one H atom nearby moves 3.6 Å, into the empty site, and then has 1 N at 1.03 Å. At a charge of +4, one N atom nearby moves 2.7 Å, into the empty site, and then has 2 N at 1.30 to 1.33 Å.", "At a charge of 0 or above, the vacancy's holes can bond the anions around it in many ways. So further starting structures brought those anions together, or moved one towards the empty site. The most promising new structures, if any, were also relaxed in r²SCAN, and count where it finds them clearly lower. A still lower one isn't ruled out. Not every starting structure settled in the search for a distortion that traps a hole at a charge of −2, so a lower state at a charge of −1 may have been missed.", "The remaining notes are on the crystal's structure and ground state.", "The crystal lies 13 meV per atom above another structure of this formula, one from OQMD in space group P-3m1."], "on_the_method": {"known_error": "This sort of defect wasn't checked systematically, but donors' levels deeper than 0.1 eV were 0.3 eV from measured ones on average, and anion vacancies' 0.5 eV."}}, "run_times": {"this_property": ["Our DFT code, r²SCAN single point, 2 runs (4 atoms): 6 s (108 k-points) and 7 s (400 k-points) on 4 vCPUs (AMD EPYC).", "Our DFT code, HSE06 single point with band energies (4 atoms, 196 k-points, bands at 5 k-points): 43 s on 16 vCPUs (AMD EPYC).", "Our DFT code, r²SCAN single point with band energies (4 atoms, 196 k-points, bands at 4 k-points): 6 s on 4 vCPUs (AMD EPYC).", "Our DFT code, r²SCAN DFPT Γ-point phonons, permittivity and Born charges with their ground state (4 atoms, 196 k-points, further k-points of its own for the field's response): 27 s on 4 vCPUs (AMD EPYC).", "Our DFT code, r²SCAN DFPT Γ-point phonons with their ground state (4 atoms, 784 k-points): 12 s on 16 vCPUs (AMD EPYC).", "pydefect, finite-size charge corrections, 52 runs: 2 to 5 s each on 4 vCPUs (AMD EPYC), summing to 2.2 min.", "Its runs, timed or not, include those on the perfect crystal, and the semilocal search for the defect's structures."]}}